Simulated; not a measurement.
{"formula": "BaAuGa2Si", "space_group": "Imm2", "property": "optical response and colour of a metal", "method": {"name": "r²SCAN", "program": "dft", "known_error": "In our tests on 21 metals, its reflectance near 633 nm missed the measured one by 4 percentage points in the median, but by 19 to 28 in copper, TiN and AuAl₂, and in an earlier test by 38 in VN."}, "notes": ["The spectrum is that of independent particles, without local fields or spin–orbit coupling. The free electrons' damping isn't calculated, but taken as 0.1 eV. The transitions between bands are smeared by 0.1 eV, and their lifetimes, which would smooth peaks and dips, are left out.", "A reflectance is a flat surface's at normal incidence, and the colour is that of its mirror reflection in daylight. They and ε are means over polarisations. The film is free-standing and has that mean ε, and the sunlight is AM1.5G. The sphere is far smaller than the wavelength, and a value for a range is a mean over photon energy.", "r²SCAN puts the filled d bands of Au too high, so any transitions from them begin too low, in a true metal by some tenths of an eV.", "The lowest plasmon is taken as the first energy at which ε₁ rises through zero with an ε₂ under 2, or under 5 if that zero is sharp. The strongest peak of energy loss can lie far higher. Over 8 eV ε₁ often grazes zero, so the plasmon can be many eV wide, and another zero could have counted. Its energy hasn't been tested against measurement."], "values": {"unscreened_plasma_energy_of_free_electrons_eV": 4.55, "least_unscreened_plasma_energy_over_polarisations_eV": 3.53, "polarisation_of_plasmon_and_onset": "along b", "lowest_plasmon_eV": 12.32, "interband_onset_eV": null, "reflectance_percent": {"450 nm": 55, "550 nm": 56, "633 nm": 55, "650 nm": 55}, "permittivity_at_633_nm": {"ε1": 2.5, "ε2": 24}, "interband_ε2": {"0.5 eV": 73, "0.75 eV": 39, "1 eV": 16, "1.25 eV": 15, "1.5 eV": 20, "2 eV": 24, "3 eV": 16, "5 eV": 6.7}, "colour_CIELAB": {"L*": 79, "a*": 0, "b*": 0, "C*": 0}, "sunlight_absorbed_by_an_opaque_piece_percent": 42, "daylight_through_a_10_nm_film_percent": 20, "width_of_hyperbolic_range_eV": 0.0, "absorption_of_a_small_sphere_in_water_um2_per_um3": {"400 to 700 nm": 13, "700 to 1350 nm": 6.4}, "mean_interband_ε2_from_800_to_2500_nm": 28}, "structure": {"cell": {"a": 4.534, "b": 4.514, "c": 10.657}, "sites": [["Ba", "2a", 0, 0, 0], ["Au", "2b", 0, 0.5, 0.2459], ["Ga", "2a", 0, 0, 0.384], ["Ga", "2b", 0, 0.5, 0.7543], ["Si", "2a", 0, 0, 0.6263]], "relaxed_in": "r²SCAN", "starting_structure": "a calculated one from the Alexandria database"}, "ground_state": {"method": "r²SCAN", "program": "dft", "energy_above_hull_meV_per_atom": 57, "magnetic_order": "none"}, "notes_on_the_results": {"notes": ["The free electrons' plasma energy is 4.55 eV (5.0 along a, 5.0 along b and 3.5 along c). The plasmon is given for light polarised along b, where the crystal conducts best. That polarisation's ε₁ first rises through zero at 1.35 eV, but with an ε₂ of 15 that is too damped to count as a plasmon. The lowest zero that is sharp, or has little loss, is the plasmon at 12.32 eV.", "Up to 8 eV, the mean ε₂ of the transitions between bands has local peaks of 74 at 0.5 eV and 24 at 2.0 eV. For light polarised along b, the ε₂ of the transitions between bands is already over 1 at 0.3 eV, the lowest energy that is looked at, so no onset is given. A clear window, in which it stays under 1 just above the plasmon, is looked for only where the plasmon lies under 5 eV.", "At 633 nm, depending on the polarisation, it reflects 54% along a, 57% along b and 56% along c, a contrast of 3 points.", "Between 0.5 and 5 eV, a small sphere of it in water absorbs with its most prominent peak at 1.30 eV, where its cross-section for each volume is 8.2 μm² per μm³ and ε is −1.5 + 13i for the polarisation that absorbs most. By 5 eV that cross-section has risen further, to 76. The sphere's plasmon needs ε₁ near −3.5 and a small ε₂.", "From 1.06 eV to 1.34 eV, ε₁ is negative for one polarisation and positive for another, and that is the widest of several such stretches. But to count as hyperbolic it has to be larger in size than ε₂ in both, and no such range is 0.05 eV wide. Within that stretch it comes nearest at 1.24 eV, where ε is −4.7 + 13i along a, −4.1 + 16i along b and 7.0 + 20i along c."]}, "run_times": {"this_property": ["r²SCAN single point with independent-particle optics (5 atoms, 576 k-points, 67 bands, k·p interpolation between the k-points): 71 s on 4 vCPUs (AMD EPYC)."]}}